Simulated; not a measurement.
{"formula": "Sc5Sn3", "space_group": "P6_3/mcm", "property": "relaxed structure and ground state", "method": {"name": "BLYP", "program": "dft", "in_general": "The crystal is relaxed with density functional theory in a plane-wave PAW code, using BLYP, a GGA functional, with spin. DFT starts from a learned potential's guess (PET-MAD or PET-OMat) where that lies near the starting structure, and from the starting structure too where the guess goes far. A few collinear magnetic orders are tried wherever a moment survives, and the relaxation keeps the starting symmetry unless such an order lowers it. All this is at 0 K, for perfectly ordered crystals, without zero-point energy, spin–orbit coupling, a Hubbard U or long-range dispersion forces."}, "values": {"volume_Å3_per_atom": 24.46, "density_g_per_cm3": 4.93, "formation_energy_eV_per_atom": -0.576, "band_gap_eV": 0.0, "magnetic_order": "none"}, "structure": {"cell": {"a": 8.53, "c": 6.212}, "sites": [["Sc", "4d", "1/3", "2/3", 0], ["Sc", "6g", 0.2357, 0, 0.25], ["Sn", "6g", 0.6073, 0, 0.25]], "relaxed_in": "BLYP", "starting_structure": "a measured one from the Crystallography Open Database", "before_relaxation": {"space_group": "P6_3/mcm", "cell": {"a": 8.35, "c": 6.055}, "sites": [["Sc", "4d", "1/3", "2/3", 0], ["Sc", "6g", 0.2376, 0, 0.25], ["Sn", "6g", 0.6049, 0, 0.25]]}}, "measured": ["Measured at an unlisted temperature: a = 8.350 Å and c = 6.055 Å (Derkach et al., Zeitschrift für Kristallographie - New Crystal Structures 212, 290, 1997; COD 8104090). The relaxed volume is 7.1% larger. In the measured cell, the relaxed fractional coordinates put every atom within 0.02 Å of its measured place."], "notes_on_the_results": {"notes": ["Relaxed Sc₅Sn₃: space group P6_3/mcm, 16 atoms in the primitive cell, 24.46 Å³ per atom, 4.93 g/cm³", "Neighbours: Sc1 has 6 Sn at 3.05 Å and 8 Sc (2 at 3.11 and 6 at 3.68 Å). Sc2 has 5 Sn (2 at 2.92, 1 at 3.17 and 2 at 3.38 Å) and 10 Sc (2 at 3.48, 4 at 3.68 and 4 at 3.70 Å). Sn has 9 Sc at 2.92 to 3.38 Å. The shortest Sn–Sn distance is 3.61 Å.", "Formation energy: −0.576 eV per atom, from hcp Sc (space group P6_3/mmc) and grey Sn (space group Fd-3m).", "Magnetism: no moments. No lower state came from starting with parallel or opposed spins.", "Band gap (BLYP): none, so it is a metal. The density of states at the Fermi level, averaged over about 0.1 eV, is 0.71 per eV per atom."]}, "run_times": {"this_calculation": ["BLYP single point, 11 runs (16 atoms): from 10 s (96 k-points, light settings) to 53 s (96 k-points, spin-polarised, light settings) on 4 vCPUs (Intel Xeon), summing to 5.0 min.", "BLYP single point (16 atoms, 96 k-points, spin-polarised, light settings): 19 s on 16 vCPUs (AMD EPYC).", "BLYP relaxation (16 atoms, 150 k-points, 6 steps): 8 s on 16 vCPUs (AMD EPYC).", "BLYP single point with band energies (16 atoms, 175 k-points, bands at 78 k-points): 14 s on 16 vCPUs (AMD EPYC).", "Together these used 31 vCPU-minutes."]}}